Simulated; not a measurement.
{"formula": "Ca6Pt5", "space_group": "Immm", "property": "relaxed structure and formation energy", "method": {"name": "r²SCAN", "program": "our DFT code", "known_error": "On alloys and other crystals with few anions or none in our tests, it missed measured formation enthalpies by 0.05 eV per atom and volumes by 1.5% on average. Its competing phases and elements may have used any of our builds. Put on one zero, their energies agreed within 0.13 meV per atom in nine of ten, but about one magnetic run in fifty ended in another state."}, "notes": ["A learned potential took the relaxation's first steps, and DFT finished it. No distortion of lower symmetry was looked for, except any that an order of spins or orbitals brings, so the crystal may be unstable against one.", "The values with spin–orbit coupling rest on a further run, with no atom moved. All the others leave it out. In our tests on six compounds, our DFT code and VASP differed by 0.01 eV per atom on average in the coupling's effect on the formation energy.", "The hull is built from a list of measured and predicted phases of these elements, in the same method. Most of those were relaxed by a learned potential and then loosely by DFT, which in a few left the potential's cell as it was.", "In our tests the cohesive energies of 22 transition metals missed by 0.4 eV per atom on average, and a compound carries its elements' errors in proportion.", "The states at the Fermi level are averaged over about 0.1 eV.", "A label such as Ca1 counts that element's sites, in the structure's order.", "The formation energy is relative to fcc Ca and fcc Pt.", "Our list of phases has no other structure of this formula, so none was compared."], "structure": {"cell": {"a": 4.89, "b": 6.973, "c": 14.688}, "sites": [["Ca", "4g", 0, 0.2483, 0], ["Ca", "8l", 0, 0.2509, 0.3317], ["Pt", "2b", 0, 0.5, 0.5], ["Pt", "4i", 0, 0, 0.1662], ["Pt", "4j", 0.5, 0, 0.3337]], "relaxed_in": "r²SCAN", "before_relaxation": {"source": "a calculated one from the Alexandria database", "space_group": "Immm", "cell": {"a": 4.916, "b": 7.066, "c": 14.729}, "sites": [["Ca", "4g", 0, 0.2484, 0], ["Ca", "8l", 0, 0.2508, 0.3319], ["Pt", "2b", 0, 0.5, 0.5], ["Pt", "4i", 0, 0, 0.1662], ["Pt", "4j", 0.5, 0, 0.3333]]}}, "values": {"formation_energy_eV_per_atom": -0.906, "energy_above_hull_meV_per_atom": 38, "cohesive_energy_eV_per_atom": 4.62, "band_gap_eV": 0.0, "states_at_fermi_level_per_eV_per_atom": 0.28, "unenhanced_sommerfeld_coefficient_mJ_per_K2_per_mol_of_atoms": 0.65, "density_g_per_cm3": 8.06, "volume_Å3_per_atom": 22.77, "magnetic_order": "none", "formation_energy_with_spin_orbit_eV_per_atom": -0.846, "band_gap_with_spin_orbit_eV": 0.0, "states_at_fermi_level_with_spin_orbit_per_eV_per_atom": 0.32, "dimensions_of_bonding": 3, "is_polar": false, "nearest_neighbours_Å": {"Ca–Pt": 2.99}, "neighbours": {"Ca1": "6 Pt (2 at 2.99, 2 at 3.00 and 2 at 3.01 Å) and 6 Ca (1 at 3.46, 4 at 3.48 and 1 at 3.51 Å)", "Ca2": "7 Pt at 2.99 to 3.02 Å and 6 Ca at 3.43 to 3.50 Å", "Pt1": "8 Ca (4 at 3.00 and 4 at 3.02 Å) and 4 Pt at 3.45 Å", "Pt2": "8 Ca (2 at 2.99 and 6 at 3.00 Å) and 6 Pt (2 at 3.45, 2 at 3.47 and 2 at 3.49 Å)", "Pt3": "8 Ca (2 at 2.99 and 6 at 3.01 Å) and 4 Pt (2 at 3.47 and 2 at 3.49 Å)"}, "lowest_mixture_of_other_formulas": [{"formula": "Ca5Pt4", "space_group": "Pnma", "share_of_atoms": 0.818, "formation_energy_eV_per_atom": -0.939, "structure_is_by_analogy": true}, {"formula": "CaPt", "space_group": "P6_3/mmc", "share_of_atoms": 0.182, "formation_energy_eV_per_atom": -0.971, "structure_is_by_analogy": true}], "energy_above_that_mixture_meV_per_atom": 38}, "notes_on_the_results": {"notes": ["The relaxed crystal is itself among the listed phases, one from Alexandria.", "No lower state came from starting with parallel spins.", "Its electrons could fill whole bands, but these overlap the next by at least 0.91 eV."]}, "run_times": {"relaxation_and_ground_state": ["The learned potential PET-MAD, first guess at the structure, which DFT may not use (11 atoms): 12 s on 4 vCPUs (AMD EPYC).", "Our DFT code, r²SCAN single point, 5 runs (11 atoms): from 12 s (135 k-points, light settings) to 26 s (360 k-points) on 4 vCPUs (AMD EPYC), summing to 1.8 min.", "Our DFT code, r²SCAN relaxation (11 atoms, 144 k-points, 4 steps): 9 s on 16 vCPUs (AMD EPYC).", "Our DFT code, r²SCAN single point with band energies (11 atoms, 200 k-points, bands at 162 k-points): 20 s on 16 vCPUs (AMD EPYC).", "Our DFT code, r²SCAN single point with density of states (11 atoms, 72 k-points, 576-point k-mesh for the density of states): 17 s on 16 vCPUs (AMD EPYC).", "Our DFT code, r²SCAN+SOC single point with density of states (11 atoms, 72 k-points, 576-point k-mesh for the density of states): 39 s on 16 vCPUs (AMD EPYC).", "Together these used 31 vCPU-minutes."]}}